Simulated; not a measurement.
{"formula": "Cu3Mn2F12·12H2O", "space_group": "P-1", "property": "surface energy and band edges", "of": {"face": "(1 0 0)", "terminations": ["HO2, with F at 0.17 Å beneath it as cut", "F, with H at 0.09 Å beneath it as cut"]}, "method": {"name": "r²SCAN+U (U = 1.7 eV on Mn) on a slab", "program": "dft"}, "notes": ["The slab's two sides differ, so its energy and stress are their means, and any pair of numbers is in the order of the terminations.", "With a U, the d or f electrons at a face may have several states, and no other was sought.", "The slab is bare and stoichiometric. A learned potential (PET-OMat) chose its cut.", "The remaining notes are on the crystal's structure and ground state.", "r²SCAN+U can choose the wrong magnetic order, or give one to a crystal that really has none."], "caution": "Some of these results are doubtful; see the notes after them.", "structure": {"cell": {"a": 7.455, "b": 7.535, "c": 8.091, "alpha": 89.66, "beta": 88.44, "gamma": 86.76}, "sites": [["Cu", "1a", 0, 0, 0], ["Cu", "1e", 0.5, 0.5, 0], ["Cu", "1f", 0.5, 0, 0.5], ["Mn", "1d", 0.5, 0, 0], ["Mn", "1g", 0, 0.5, 0.5], ["O", "2i", 0.0341, 0.2321, 0.1033], ["O", "2i", 0.0749, 0.0995, 0.7856], ["O", "2i", 0.2481, 0.966, 0.4496], ["O", "2i", 0.2561, 0.5142, 0.9071], ["O", "2i", 0.425, 0.5964, 0.2144], ["O", "2i", 0.4815, 0.2431, 0.4144], ["H", "2i", 0.0168, 0.2153, 0.7585], ["H", "2i", 0.022, 0.2261, 0.2272], ["H", "2i", 0.1571, 0.2657, 0.0802], ["H", "2i", 0.2067, 0.1098, 0.7755], ["H", "2i", 0.1649, 0.0712, 0.4392], ["H", "2i", 0.1801, 0.8796, 0.5126], ["H", "2i", 0.1677, 0.6118, 0.9316], ["H", "2i", 0.2573, 0.499, 0.7868], ["H", "2i", 0.2957, 0.6013, 0.2433], ["H", "2i", 0.3968, 0.3269, 0.4724], ["H", "2i", 0.4506, 0.2452, 0.2968], ["H", "2i", 0.4687, 0.7168, 0.2278], ["F", "2i", 0.0039, 0.235, 0.4128], ["F", "2i", 0.0873, 0.582, 0.2941], ["F", "2i", 0.2305, 0.4553, 0.5755], ["F", "2i", 0.2834, 0.902, 0.0274], ["F", "2i", 0.4029, 0.2217, 0.1009], ["F", "2i", 0.4218, 0.1033, 0.7707]], "relaxed_in": "r²SCAN+U (U = 1.7 eV on Mn)", "starting_structure": "a measured one from the Crystallography Open Database", "slab": {"atoms": 159, "thickness_A": 22.3, "surface_cell": {"a": 7.54, "b": 8.09, "gamma": 89.7}}}, "values": {"mean_surface_energy_J_per_m2": null, "ionisation_energy_eV": null, "electron_affinity_eV": null}, "ground_state": {"method": "r²SCAN+U", "program": "dft", "energy_above_hull_meV_per_atom": 0, "magnetic_order": "ferrimagnetic", "kind_of_order_is_decided_in_this_method": false}, "notes_on_the_results": {"notes": ["As cut, the slab has an electric field inside, from a polar cut or from charge that passes between its sides, and it wasn't relaxed. Another termination of this face needn't have one. Such a field tilts a slab's levels, and makes its energy depend on its thickness. So its figures are unreliable, and none is given as a value.", "The cut breaks 3.3 Cu–O (1.96 to 1.98 Å) and 1.6 Cu–F (2.21 Å) bonds per nm², besides 4.9 H–F (1.60 to 1.73 Å) contacts and 1.6 H···F (1.86 Å) hydrogen bonds, for the two new faces together.", "The remaining notes are on the crystal's structure and ground state.", "The magnetic order is undecided, since the lowest states are too close to rank with confidence.", "The gap depends on the order: in r²SCAN+U and on the same k-points, another state, with opposed spins and no net moment, has a gap that is 0.10 eV wider.", "The crystal has moments on Cu, which has no U, and in our tests on such compounds the gap in r²SCAN+U was typically a third of HSE06's."], "on_the_method": {"known_error": "None applies, since it gives no value."}}, "run_times": {"this_property": ["The learned potential PET-OMat, first guess at the structure, which DFT may not use (53 atoms): 20 s on 4 vCPUs (AMD EPYC).", "The learned potential PET-OMat, screening and relaxations of candidate slabs, 8 runs: from 10 s (at most 96 atoms) to 20 min (at most 200 atoms, 12 faces) on 16 vCPUs (AMD EPYC), summing to 40 min.", "r²SCAN+U single point, 34 runs (spin-polarised): from 25 s (53 atoms, 3×3×3 k-mesh) to 42 min (159 atoms, 64 k-points, cell with vacuum) on 16 vCPUs, summing to 4.6 h.", "r²SCAN+U relaxation in a fixed cell, 15 runs (spin-polarised): from 39 s (53 atoms, 30 k-points, 7 steps) to 24 min (159 atoms, 25 k-points, cell with vacuum, 10 steps) on 16 vCPUs, summing to 94 min.", "r²SCAN+U relaxation in a fixed cell (53 atoms, 576 k-points, spin-polarised, 7 steps): 10 min on 32 vCPUs (Intel Xeon).", "r²SCAN+U single point with band energies, 4 runs (spin-polarised): from 13 s (53 atoms, 16 k-points, bands at 1 k-point) to 9.8 min (159 atoms, 64 k-points, bands at 20 k-points, cell with vacuum) on 16 vCPUs (AMD EPYC), summing to 20 min.", "HSE06 single point with band energies (53 atoms, 16 k-points, bands at 1 k-point, spin-polarised): 1.9 min on 16 vCPUs (AMD EPYC).", "HSE06 single point, 2 runs (106 atoms, 6 k-points, spin-polarised, cell with vacuum): 82 to 86 min each on 32 vCPUs (Intel Xeon).", "Together these used 210 vCPU-hours.", "These runs were for 8 cuts of its faces together."]}}